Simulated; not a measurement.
{"formula": "CuInTe2", "space_group": "I-42d", "property": "the electronic permittivity and Born charges in a chosen functional, on the same structure", "method": {"name": "the electrons' response, starting from the crystal as relaxed in r²SCAN+rVV10", "program": "our DFT code", "settings": {"functional": "hse06"}, "as_run": ["Our DFT code calculated the response to a field by perturbation theory in HSE06, on the structure from r²SCAN+rVV10."], "in_general": "Perturbation theory in the chosen functional, with no U, gives the electrons' response to a uniform field, with local fields and exchange and correlation. The structure and magnetic order stay the ground state's, so a difference between functionals is the electrons' alone. Against about 20 crystals' measurements, the mean permittivity in PBEsol was typically 10% high, in r²SCAN 4% high and in HSE06 2% off, more at narrow gaps. Our DFT code, or in a repeat VASP, gives the permittivity and the Born charges, and our own scripts impose the crystal's symmetry and the charges' sum rule, and take square roots for the indices."}, "notes": ["Our DFT code calculated the response to a field by perturbation theory in HSE06, on the structure from r²SCAN+rVV10."], "caution": "Some of these results are doubtful; see the notes after them.", "values": {"electronic_permittivity_in_HSE06": null, "refractive_index_in_HSE06": null, "birefringence_in_HSE06": null}, "structure": {"cell": {"a": 6.199, "c": 12.415}, "sites": [["Cu", "4a", 0, 0, 0], ["In", "4b", 0, 0, 0.5], ["Te", "8d", 0.2156, 0.25, 0.125]], "relaxed_in": "r²SCAN+rVV10", "starting_structure": "a measured one from the Crystallography Open Database"}, "notes_on_the_results": {"notes": ["This tool's values are printed only as calculated, and are too unsure to count as results. The response to a field didn't converge with the k-points of our usual mesh, and no finer one was run.", "Electronic permittivity ε∞, with the ions held: 8.78 in the plane of a and b and 8.50 along c, with a mean of 8.69. Well below the gap and above the vibrations, the mean gives a refractive index of 2.947, and the birefringence is 0.046, with the lower index for a field along c.", "Born charges in e, as means over directions: Cu +0.86, In +2.76, Te −1.81 (principal values −2.36, −1.59 and −1.47)."]}, "run_times": {"this_calculation": ["Our DFT code, HSE06 single point (8 atoms, 32 k-points): 1.9 min on 16 vCPUs (Intel Xeon).", "Our DFT code, HSE06 DFPT permittivity and Born charges with their ground state (8 atoms, 32 k-points): 15 min on 16 vCPUs (Intel Xeon).", "Together these used 4.4 vCPU-hours."]}}